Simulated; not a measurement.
{"formula": "KO3", "space_group": "I4/mcm", "property": "refractive index and optical absorption", "method": {"name": "r²SCAN by independent particles, moved to HSE06's gap, without excitons, local fields, phonons or spin–orbit coupling", "program": "dft", "known_error": "We have no test on magnets, and in our tests on 54 other crystals with direct gaps over 1.2 eV, it missed the refractive index measured below the gap by 3% on average."}, "notes": ["In a magnet one shift for all transitions is crude, and those within an ion's own shell, which colour many such crystals, are missing. Local fields, which are strong in a molecule or a molecular ion, would lower the index most along its bonds, and can halve the birefringence.", "The onsets share the error of HSE06's gap. We have no test on such magnets, and in our tests on 44 magnetic insulators of 3d metals HSE06 missed the measured gap by 0.7 eV on average.", "Coordinates of k are in the reciprocal axes of the conventional cell.", "The remaining notes are on the crystal's structure and ground state.", "Where the moments lie on non-metals, the gap in r²SCAN can be far narrower than a hybrid functional's.", "r²SCAN can choose the wrong magnetic order, or give one to a crystal that really has none."], "structure": {"cell": {"a": 8.614, "c": 7.066}, "sites": [["K", "4a", 0, 0, 0.25], ["K", "4b", 0, 0.5, 0.25], ["O", "8h", 0.22, 0.72, 0], ["O", "16k", 0.0665, 0.7507, 0]], "relaxed_in": "r²SCAN", "starting_structure": "a measured one from the Crystallography Open Database"}, "values": {"refractive_index_at_long_wavelengths": 1.56, "electronic_permittivity": 2.44, "refractive_index_at_589_nm": 1.6, "refractive_index_at_589_nm_by_polarisation": {"across c": 1.69, "along c": 1.41}, "birefringence_at_long_wavelengths": 0.254, "birefringence_at_589_nm": 0.286, "abbe_number": 16, "onset_of_direct_absorption_at_1_per_μm_eV": 3.38, "onset_above_band_gap_eV": 0.02, "onset_of_direct_absorption_at_10_per_μm_eV": 3.42, "direct_absorption_at_589_nm_per_μm": 0, "efficiency_of_an_ideal_solar_cell_0.5_μm_thick_by_direct_absorption_percent": 1.0}, "ground_state": {"method": "r²SCAN", "program": "dft", "energy_above_hull_meV_per_atom": 45, "magnetic_order": "antiferromagnetic"}, "notes_on_the_results": {"notes": ["Every transition is moved up by 1.65 eV, which makes the least direct gap 3.38 eV, as in HSE06. The band gap in HSE06 is 3.36 eV, and without phonons nothing is absorbed between the two.", "The transition across r²SCAN's least direct gap, at a point near k = (0, 0, 0.57), is forbidden or nearly so: its Kane energy 2|p|²/m is under 0.01 eV. No transition at that point up to 3.0 eV higher has a mean Kane energy of 1 eV. But absorption is strong just above that gap, so the transition across the least direct gap doesn't describe the edge.", "The polarisations' onsets lie close together: their spread, from where one reaches 1 per μm to where all do, is 0.02 eV.", "Up to 10 eV, the mean ε₂, smoothed, has peaks of 0.99 at 3.5 eV, 7.2 at 4.7 eV and 1.8 at 9.4 eV."]}, "run_times": {"this_property": ["HSE06 single point with band energies (16 atoms, 3×3×3 k-mesh, bands at 5 k-points, spin-polarised): 39 s on 16 vCPUs (AMD EPYC).", "r²SCAN single point with independent-particle optics, 2 runs (16 atoms, 144 k-points, spin-polarised): 15 s (1 k-point for the optics, 25 empty bands) and 2.6 min (54 empty bands) on 16 vCPUs (AMD EPYC).", "Together these used 56 vCPU-minutes."]}}